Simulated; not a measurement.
{"material": "amorphous B₀.₆Hf₀.₄O₁.₇ on GaN", "family": "amorphous insulators on GaN and silicon carbide", "design": {"channel": "GaN", "host": "B", "guest": "Hf", "share": 0.4, "nitrogen": 0}, "what": "one cell of amorphous B₀.₆Hf₀.₄O₁.₇", "formula": "Hf17B26O73", "method": "Quenched from the melt with the learned potential PET-MAD, which also gave the vibrations, and relaxed with its cell in r²SCAN (our DFT code). The gap with vibrations is from one snapshot, so its difference from the gap at rest is noisy. A gap is at Γ. It passes over one filled level for every 20 anions, and up to as many empty ones that are spread over fewer than ten atoms. The optical permittivity is from r²SCAN in VASP.", "check_against_measurements": {"summary": "Barriers for holes were compared with 18 photoemission values from three groups, mostly of simple oxides on GaN. A change of insulator within one group's values was 0.63 eV off, against 1.03 eV for predicting no change, but among the metal oxides alone it was hardly better than predicting no change. Barriers for electrons failed the same check (1.6 eV off, no better than no change), and oxynitrides, the interface's own dipole and the other properties are unchecked.", "properties": {"barrier for holes": {"bar": "missed, with an error in a change of 0.63 eV, where 0.5 was allowed and predicting no change gives 1.03", "least_change_taken_as_resolved": "0.65 eV"}}, "failed": {"barrier for electrons": "an error in a change of 1.63 eV, against a bar of 0.50 and 1.60 for predicting no change"}}, "known_limit": "Against 12 measured cases on GaN and SiC, ten of this method's conduction edges were within about 0.8 eV, as often high as low. MgO's was about 3 eV too low, and that of an oxide of Al and Ti 1.5 eV too high. So a change in the barrier for electrons between insulators was no better than predicting none.", "caveats": ["By our own rule, a cell is partly crystallised if its cations' strongest Bragg peak is over half a perfect crystal's. Glassy ones have 0.15 to 0.4 of it, and some lie between.", "The hybrid's gaps of these glasses can miss those of real films by about 2 eV either way. Silica's is 9.9 eV against a measured 8.9 (Afanas'ev and Stesmans, 2000), and MgO's barriers on GaN are 2.3 eV for holes and 0.1 for electrons, against a measured 1.2 and 2.8 (Supardan and colleagues, 2019)."], "quench_ps": 14.1, "partly_crystallised": false, "density_g_cm3": 5.013, "optical_permittivity_zz": 2.814, "gap_ev": {"r2scan": 5.309, "hse06": 6.419, "dielectric_dependent_pbe0": 8.283, "dielectric_dependent_pbe0_with_vibrations": 7.97}, "cations": {"B": {"anions_around": 3.038, "median_bond_angstrom": 1.376}, "Hf": {"anions_around": 6.235, "median_bond_angstrom": 2.111}}, "largest_force_left_ev_angstrom": 0.054, "structure_from_learned_potential": {"lattice_angstrom": [[11.595, 0.0, 0.0], [0.0, 11.595, 0.0], [0.0, 0.0, 11.595]], "sites_fractional": [["O", 0.9495, 0.4438, 0.37], ["B", 0.038, 0.0792, 0.9622], ["O", 0.5843, 0.7475, 0.0247], ["O", 0.0809, 0.3566, 0.1775], ["B", 0.0399, 0.3174, 0.7152], ["O", 0.8083, 0.7747, 0.161], ["Hf", 0.2089, 0.8651, 0.3859], ["Hf", 0.9459, 0.5117, 0.7045], ["Hf", 0.5892, 0.0227, 0.1529], ["O", 0.387, 0.4769, 0.8816], ["O", 0.5876, 0.2518, 0.4775], ["B", 0.6644, 0.5113, 0.0365], ["O", 0.3223, 0.1401, 0.8296], ["Hf", 0.6988, 0.7513, 0.5457], ["O", 0.7506, 0.1288, 0.477], ["Hf", 0.2932, 0.2633, 0.7197], ["B", 0.1621, 0.6694, 0.7594], ["B", 0.5469, 0.1741, 0.7068], ["O", 0.5704, 0.8534, 0.5673], ["Hf", 0.2271, 0.3658, 0.2896], ["O", 0.6942, 0.6461, 0.4121], ["O", 0.9971, 0.3637, 0.6173], ["O", 0.8241, 0.852, 0.5128], ["O", 0.2762, 0.1528, 0.5716], ["O", 0.9459, 0.6856, 0.0394], ["Hf", 0.9767, 0.9005, 0.5639], ["O", 0.4785, 0.7019, 0.2011], ["O", 0.6431, 0.1465, 0.646], ["Hf", 0.464, 0.512, 0.2632], ["O", 0.3137, 0.7859, 0.5204], ["O", 0.497, 0.3716, 0.1704], ["Hf", 0.0357, 0.6232, 0.3866], ["O", 0.3838, 0.3768, 0.3771], ["O", 0.3598, 0.6179, 0.3986], ["O", 0.5678, 0.4884, 0.4048], ["O", 0.7599, 0.4518, 0.4466], ["O", 0.457, 0.1718, 0.1226], ["B", 0.43, 0.8187, 0.2132], ["Hf", 0.0933, 0.162, 0.526], ["O", 0.1732, 0.5133, 0.387], ["O", 0.0133, 0.3745, 0.8152], ["B", 0.5293, 0.2665, 0.1392], ["B", 0.3485, 0.182, 0.1792], ["O", 0.9404, 0.92, 0.188], ["B", 0.8629, 0.1363, 0.5032], ["B", 0.4045, 0.0559, 0.3402], ["Hf", 0.4819, 0.3755, 0.5249], ["O", 0.1248, 0.731, 0.8517], ["O", 0.9277, 0.0758, 0.5831], ["O", 0.0548, 0.1854, 0.9774], ["O", 0.95, 0.6524, 0.2447], ["B", 0.3718, 0.6873, 0.4955], ["O", 0.6998, 0.6483, 0.6883], ["O", 0.5779, 0.8833, 0.8075], ["B", 0.6573, 0.1763, 0.5318], ["B", 0.2839, 0.4383, 0.9201], ["O", 0.1146, 0.2248, 0.6981], ["O", 0.2162, 0.4809, 0.0052], ["O", 0.5734, 0.4801, 0.6567], ["O", 0.5274, 0.1238, 0.8103], ["B", 0.6826, 0.5243, 0.6836], ["B", 0.2528, 0.5974, 0.3306], ["O", 0.0578, 0.7791, 0.4665], ["B", 0.6773, 0.5313, 0.4209], ["B", 0.4196, 0.0815, 0.8463], ["O", 0.184, 0.6976, 0.314], ["O", 0.596, 0.5665, 0.1261], ["O", 0.3245, 0.1108, 0.269], ["O", 0.0884, 0.6065, 0.6905], ["O", 0.9624, 0.4794, 0.0149], ["O", 0.9288, 0.6082, 0.8565], ["Hf", 0.4451, 0.8241, 0.6717], ["O", 0.8033, 0.8066, 0.877], ["B", 0.0187, 0.999, 0.2319], ["B", 0.7313, 0.3139, 0.1304], ["O", 0.5158, 0.0512, 0.3163], ["O", 0.4777, 0.8986, 0.146], ["O", 0.4995, 0.6919, 0.7877], ["O", 0.9967, 0.1138, 0.232], ["O", 0.9836, 0.861, 0.7214], ["B", 0.9036, 0.7042, 0.1527], ["O", 0.7771, 0.4624, 0.7006], ["B", 0.8262, 0.8903, 0.1854], ["B", 0.5568, 0.6811, 0.1108], ["O", 0.3493, 0.0099, 0.4405], ["B", 0.9443, 0.5838, 0.9701], ["O", 0.2789, 0.6669, 0.7331], ["B", 0.8747, 0.4814, 0.4501], ["O", 0.1208, 0.9943, 0.5036], ["O", 0.6808, 0.5632, 0.9361], ["O", 0.8264, 0.2935, 0.1896], ["O", 0.1173, 0.952, 0.2732], ["Hf", 0.9674, 0.2749, 0.2804], ["O", 0.3725, 0.983, 0.6433], ["O", 0.4261, 0.9778, 0.8996], ["Hf", 0.0879, 0.3672, 0.9966], ["O", 0.7136, 0.4095, 0.0659], ["O", 0.1353, 0.2606, 0.3895], ["O", 0.3487, 0.8406, 0.2892], ["O", 0.6426, 0.2294, 0.1309], ["Hf", 0.9726, 0.8083, 0.8801], ["O", 0.0191, 0.9731, 0.9468], ["O", 0.9154, 0.5687, 0.5233], ["B", 0.5467, 0.9532, 0.8984], ["O", 0.2306, 0.3447, 0.8655], ["O", 0.2962, 0.5305, 0.2298], ["B", 0.335, 0.0475, 0.5548], ["O", 0.2807, 0.2702, 0.153], ["O", 0.4667, 0.2505, 0.6653], ["O", 0.6136, 0.9931, 0.9845], ["Hf", 0.6564, 0.7266, 0.8698], ["O", 0.3427, 0.4174, 0.6336], ["O", 0.7377, 0.9626, 0.204], ["Hf", 0.4106, 0.5573, 0.7318], ["O", 0.4528, 0.6574, 0.5754], ["O", 0.9331, 0.2096, 0.4434]]}, "structure_after_r2scan": {"lattice_angstrom": [[12.17, -0.033, -0.27], [-0.033, 11.22, -0.373], [-0.27, -0.373, 10.896]], "sites_fractional": [["O", 0.9405, 0.4052, 0.3611], ["B", 0.0252, 0.0815, 0.0059], ["O", 0.5907, 0.7593, 0.0609], ["O", 0.0901, 0.3401, 0.1744], ["B", 0.0468, 0.3149, 0.6996], ["O", 0.8305, 0.7609, 0.2056], ["Hf", 0.1757, 0.8351, 0.3545], ["Hf", 0.9346, 0.5001, 0.6883], ["Hf", 0.5908, 0.0176, 0.1939], ["O", 0.3665, 0.5238, 0.9041], ["O", 0.6315, 0.2889, 0.5015], ["B", 0.6655, 0.5102, 0.0651], ["O", 0.3515, 0.1537, 0.8406], ["Hf", 0.743, 0.7868, 0.5725], ["O", 0.7807, 0.1557, 0.5026], ["Hf", 0.3075, 0.2707, 0.7219], ["B", 0.1342, 0.6836, 0.6957], ["B", 0.564, 0.1913, 0.7182], ["O", 0.6072, 0.8743, 0.5788], ["Hf", 0.2399, 0.3284, 0.2842], ["O", 0.6986, 0.6563, 0.4503], ["O", 0.9824, 0.3374, 0.5988], ["O", 0.8511, 0.8693, 0.4798], ["O", 0.2783, 0.1436, 0.5719], ["O", 0.958, 0.6876, 0.0567], ["Hf", 0.9895, 0.8823, 0.578], ["O", 0.4607, 0.7003, 0.2076], ["O", 0.6638, 0.1703, 0.6706], ["Hf", 0.4532, 0.5053, 0.2659], ["O", 0.2814, 0.7926, 0.4937], ["O", 0.4952, 0.3701, 0.1522], ["Hf", 0.0438, 0.5822, 0.41], ["O", 0.3965, 0.3634, 0.3776], ["O", 0.3487, 0.6072, 0.4059], ["O", 0.5654, 0.5049, 0.4101], ["O", 0.7497, 0.4605, 0.3723], ["O", 0.4606, 0.1629, 0.1037], ["B", 0.4035, 0.8162, 0.2113], ["Hf", 0.1014, 0.1421, 0.517], ["O", 0.1826, 0.4755, 0.3964], ["O", 0.0227, 0.3825, 0.8028], ["B", 0.5316, 0.2598, 0.1345], ["B", 0.3553, 0.185, 0.1463], ["O", 0.8784, 0.9663, 0.1944], ["B", 0.8858, 0.1215, 0.5028], ["B", 0.4065, 0.0846, 0.3391], ["Hf", 0.4988, 0.3827, 0.5351], ["O", 0.0812, 0.7907, 0.725], ["O", 0.9525, 0.0742, 0.5953], ["O", 0.0498, 0.1845, 0.9582], ["O", 0.9542, 0.6118, 0.2583], ["B", 0.3516, 0.7034, 0.495], ["O", 0.6978, 0.6656, 0.7143], ["O", 0.6235, 0.8964, 0.8231], ["B", 0.6915, 0.2063, 0.5574], ["B", 0.2695, 0.4714, 0.9285], ["O", 0.1343, 0.2394, 0.6858], ["O", 0.1904, 0.5124, 0.0016], ["O", 0.5731, 0.5001, 0.6706], ["O", 0.5479, 0.1523, 0.8321], ["B", 0.68, 0.5418, 0.691], ["B", 0.2463, 0.5656, 0.3319], ["O", 0.0484, 0.7575, 0.4605], ["B", 0.6742, 0.5444, 0.4117], ["B", 0.447, 0.0994, 0.8542], ["O", 0.1688, 0.6557, 0.3085], ["O", 0.5967, 0.5709, 0.1545], ["O", 0.3296, 0.137, 0.2568], ["O", 0.0716, 0.5917, 0.6305], ["O", 0.9648, 0.4738, 0.0117], ["O", 0.9566, 0.6163, 0.8531], ["Hf", 0.4918, 0.8563, 0.691], ["O", 0.8011, 0.8038, 0.9349], ["B", 0.989, 0.9768, 0.1903], ["B", 0.7314, 0.3005, 0.1427], ["O", 0.5143, 0.1053, 0.3366], ["O", 0.4646, 0.9105, 0.1856], ["O", 0.4941, 0.7182, 0.8152], ["O", 0.0195, 0.087, 0.1395], ["O", 0.8748, 0.829, 0.7053], ["B", 0.9169, 0.688, 0.1776], ["O", 0.7719, 0.4735, 0.6914], ["B", 0.8058, 0.8787, 0.222], ["B", 0.5536, 0.6851, 0.1365], ["O", 0.3587, 0.017, 0.4228], ["B", 0.9611, 0.5846, 0.9764], ["O", 0.2414, 0.662, 0.7282], ["B", 0.8565, 0.4681, 0.4124], ["O", 0.1224, 0.9704, 0.4909], ["O", 0.6802, 0.5596, 0.9591], ["O", 0.8314, 0.2589, 0.1716], ["O", 0.0648, 0.9042, 0.2337], ["Hf", 0.9757, 0.2521, 0.2588], ["O", 0.3961, 0.987, 0.6355], ["O", 0.4611, 0.982, 0.8837], ["Hf", 0.092, 0.3637, 0.9869], ["O", 0.7138, 0.4077, 0.0956], ["O", 0.1334, 0.2303, 0.3717], ["O", 0.3, 0.8237, 0.2405], ["O", 0.6397, 0.2242, 0.154], ["Hf", 0.9444, 0.8124, 0.8744], ["O", 0.0027, 0.9713, 0.9469], ["O", 0.8938, 0.5495, 0.5074], ["B", 0.5766, 0.9671, 0.913], ["O", 0.2398, 0.3599, 0.8675], ["O", 0.2905, 0.4984, 0.2256], ["B", 0.3466, 0.0461, 0.5461], ["O", 0.2842, 0.2651, 0.1083], ["O", 0.4773, 0.2446, 0.6578], ["O", 0.6256, 0.0061, 0.0186], ["Hf", 0.6588, 0.7256, 0.898], ["O", 0.3606, 0.4255, 0.6466], ["O", 0.7062, 0.9174, 0.259], ["Hf", 0.3892, 0.5906, 0.7439], ["O", 0.4298, 0.6993, 0.5908], ["O", 0.9486, 0.142, 0.4026]]}, "run_times": ["r²SCAN and HSE06 on the channel's crystal in our DFT code (4 atoms): 11 s on 16 vCPUs (Intel Xeon).", "melt, quench and vibrations of the glass with PET-MAD, 6 runs (116 atoms): 936 to 1,379 s each on 4 vCPUs (Intel Xeon).", "r²SCAN relaxation of the glass in our DFT code, 6 runs (116 atoms): 225 to 926 s each on 16 vCPUs (AMD EPYC).", "levels of the glass in our DFT code, once with HSE06 and twice with dielectric-dependent PBE0, 6 runs (116 atoms): 407 to 708 s each on 16 vCPUs (AMD EPYC, Intel Xeon).", "melt and quench of the insulator on the channel with PET-MAD, 10 runs (293 atoms): 593 to 2,355 s each on 16 vCPUs (AMD EPYC, Intel Xeon).", "r²SCAN relaxation of the stack in our DFT code, 10 runs (383 atoms): 440 to 1,163 s each on 16 vCPUs (AMD EPYC, Intel Xeon)."]}